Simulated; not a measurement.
{"formula": "LiLa4CoO8", "space_group": "Cmmm", "property": "infrared spectrum", "method": {"name": "r²SCAN+U (U = 2.3 eV on Co), from the harmonic vibrations at Γ and the Born charges, with those charges from Berry phases, and with the electronic permittivity in HSE06", "program": "dft", "known_error": "In our tests of r²SCAN on 200 measured infrared and Raman lines of 41 crystals, half of the frequencies were within 1.6% and nine in ten within 7%, soft ones worst, but no intensity was compared with a measurement; none of those tests was on a magnet."}, "notes": ["In our tests HSE06's electronic permittivity was 5% below the measured one in MnO, and 7 to 25% below PBEsol+U's in four oxides.", "By symmetry, the optical modes are 6Ag + 5B1g + 2B2g + 5B3g, seen in Raman spectra alone; 7B1u + 6B2u + 7B3u, seen in infrared spectra alone; and Au, seen in neither.", "Only a few kinds of bond are examined in naming a mode's motion, so it may also stretch others.", "The magnetic order has less symmetry than the atoms, and the modes are averaged over its domains, so any splitting that it causes is left out.", "The lines are at their harmonic, transverse frequencies. Stability away from Γ wasn't calculated. Intensities are areas, averaged over directions and for a mole of the formula as it's written. A relative one has the largest as 100, and is null where symmetry forbids the line. Brackets give the direction of the field that is absorbed. Only the main shares of the kinetic energy are given.", "The remaining notes are on the crystal's structure and ground state.", "In our tests on oxides, the gap in r²SCAN with a U missed measured ones by 0.5 eV on average, and was about as often too wide as too narrow.", "r²SCAN+U can choose the wrong magnetic order, or give one to a crystal that really has none."], "caution": "Some of these results are doubtful; see the notes after them.", "structure": {"cell": {"a": 5.301, "b": 12.978, "c": 5.304}, "sites": [["Li", "2a", 0, 0, 0], ["La", "4i", 0, 0.3619, 0], ["La", "4j", 0, 0.1373, 0.5], ["Co", "2c", 0.5, 0, 0.5], ["O", "4i", 0, 0.1804, 0], ["O", "4j", 0, 0.3212, 0.5], ["O", "8o", 0.2546, 0, 0.2556]], "relaxed_in": "r²SCAN+U (U = 2.3 eV on Co)", "starting_structure": "a calculated one from the Materials Project"}, "values": {"infrared_active_lines": 20, "strongest_line_cm-1": 284, "its_intensity_km_per_mol": 2449, "total_intensity_km_per_mol": 11909, "highest_polar_longitudinal_frequency_cm-1": 724, "lines": [{"frequency_cm-1": 18, "symmetry": "B3g", "relative_intensity": null, "raman_active": true, "kinetic_energy": "O 64%, La 36%", "motion": "stretches La–O"}, {"frequency_cm-1": 84, "symmetry": "B1g", "relative_intensity": null, "raman_active": true, "kinetic_energy": "La 95%"}, {"frequency_cm-1": 92, "symmetry": "B3g", "relative_intensity": null, "raman_active": true, "kinetic_energy": "La 87%"}, {"frequency_cm-1": 96, "symmetry": "B3u (∥ a)", "relative_intensity": 14, "raman_active": false, "kinetic_energy": "La 53%, O 46%", "motion": "stretches La–O"}, {"frequency_cm-1": 108, "symmetry": "B1u (∥ c)", "relative_intensity": 27, "raman_active": false, "kinetic_energy": "La 61%, O 36%", "motion": "stretches La–O"}, {"frequency_cm-1": 113, "symmetry": "B1g", "relative_intensity": null, "raman_active": true, "kinetic_energy": "La 84%, O 16%"}, {"frequency_cm-1": 126, "symmetry": "B2u (∥ b)", "relative_intensity": 0, "raman_active": false, "kinetic_energy": "La 99%"}, {"frequency_cm-1": 142, "symmetry": "B3u (∥ a)", "relative_intensity": 67, "raman_active": false, "kinetic_energy": "O 70%, La 27%", "motion": "stretches La–O"}, {"frequency_cm-1": 147, "symmetry": "B1u (∥ c)", "relative_intensity": 52, "raman_active": false, "kinetic_energy": "O 55%, La 44%", "motion": "stretches La–O"}, {"frequency_cm-1": 154, "symmetry": "B3g", "relative_intensity": null, "raman_active": true, "kinetic_energy": "La 73%, O 27%"}, {"frequency_cm-1": 158, "symmetry": "Ag", "relative_intensity": null, "raman_active": true, "kinetic_energy": "La 98%"}, {"frequency_cm-1": 173, "symmetry": "B2g", "relative_intensity": null, "raman_active": true, "kinetic_energy": "O 100%", "motion": "turns CoO₄ groups"}, {"frequency_cm-1": 177, "symmetry": "B3u (∥ a)", "relative_intensity": 0, "raman_active": false, "kinetic_energy": "O 59%, La 33%"}, {"frequency_cm-1": 185, "symmetry": "B2u (∥ b)", "relative_intensity": 76, "raman_active": false, "kinetic_energy": "Li 56%, O 30%"}, {"frequency_cm-1": 193, "symmetry": "B2u (∥ b)", "relative_intensity": 2, "raman_active": false, "kinetic_energy": "Co 53%, Li 23%"}, {"frequency_cm-1": 218, "symmetry": "B1u (∥ c)", "relative_intensity": 1, "raman_active": false, "kinetic_energy": "O 51%, Co 38%", "motion": "shifts CoO₄ groups"}, {"frequency_cm-1": 223, "symmetry": "B3u (∥ a)", "relative_intensity": 2, "raman_active": false, "kinetic_energy": "O 55%, Co 31%", "motion": "shifts CoO₄ groups"}, {"frequency_cm-1": 231, "symmetry": "B1g", "relative_intensity": null, "raman_active": true, "kinetic_energy": "O 94%", "motion": "stretches La–O"}, {"frequency_cm-1": 232, "symmetry": "Ag", "relative_intensity": null, "raman_active": true, "kinetic_energy": "La 99%"}, {"frequency_cm-1": 234, "symmetry": "B3g", "relative_intensity": null, "raman_active": true, "kinetic_energy": "O 96%", "motion": "stretches La–O"}, {"frequency_cm-1": 249, "symmetry": "B1g", "relative_intensity": null, "raman_active": true, "kinetic_energy": "O 90%", "motion": "stretches La–O"}, {"frequency_cm-1": 284, "symmetry": "B2u (∥ b)", "relative_intensity": 100, "raman_active": false, "kinetic_energy": "O 62%, Co 25%"}, {"frequency_cm-1": 292, "symmetry": "Au", "relative_intensity": null, "raman_active": false, "kinetic_energy": "O 100%", "motion": "bends CoO₄ groups"}, {"frequency_cm-1": 293, "symmetry": "B3g", "relative_intensity": null, "raman_active": true, "kinetic_energy": "O 100%", "motion": "turns CoO₄ groups"}, {"frequency_cm-1": 305, "symmetry": "B1u (∥ c)", "relative_intensity": 0, "raman_active": false, "kinetic_energy": "O 88%", "motion": "stretches La–O"}, {"frequency_cm-1": 325, "symmetry": "B1g", "relative_intensity": null, "raman_active": true, "kinetic_energy": "O 95%", "motion": "stretches La–O"}, {"frequency_cm-1": 367, "symmetry": "Ag", "relative_intensity": null, "raman_active": true, "kinetic_energy": "O 98%", "motion": "stretches La–O"}, {"frequency_cm-1": 402, "symmetry": "B2u (∥ b)", "relative_intensity": 0, "raman_active": false, "kinetic_energy": "O 88%"}, {"frequency_cm-1": 404, "symmetry": "B3u (∥ a)", "relative_intensity": 36, "raman_active": false, "kinetic_energy": "O 73%, Co 25%", "motion": "bends CoO₄ groups"}, {"frequency_cm-1": 405, "symmetry": "B1u (∥ c)", "relative_intensity": 35, "raman_active": false, "kinetic_energy": "O 74%, Co 24%", "motion": "bends CoO₄ groups"}, {"frequency_cm-1": 411, "symmetry": "Ag", "relative_intensity": null, "raman_active": true, "kinetic_energy": "O 99%"}, {"frequency_cm-1": 517, "symmetry": "B2u (∥ b)", "relative_intensity": 1, "raman_active": false, "kinetic_energy": "O 93%", "motion": "stretches La–O"}, {"frequency_cm-1": 523, "symmetry": "B2g", "relative_intensity": null, "raman_active": true, "kinetic_energy": "O 100%", "motion": "stretches Co–O antisymmetrically"}, {"frequency_cm-1": 532, "symmetry": "Ag", "relative_intensity": null, "raman_active": true, "kinetic_energy": "O 100%", "motion": "bends CoO₄ groups"}, {"frequency_cm-1": 533, "symmetry": "B3u (∥ a)", "relative_intensity": 7, "raman_active": false, "kinetic_energy": "Li 91%"}, {"frequency_cm-1": 535, "symmetry": "B1u (∥ c)", "relative_intensity": 7, "raman_active": false, "kinetic_energy": "Li 91%"}, {"frequency_cm-1": 672, "symmetry": "B3u (∥ a)", "relative_intensity": 28, "raman_active": false, "kinetic_energy": "O 78%, Co 19%", "motion": "stretches Co–O antisymmetrically"}, {"frequency_cm-1": 673, "symmetry": "B1u (∥ c)", "relative_intensity": 28, "raman_active": false, "kinetic_energy": "O 78%, Co 19%", "motion": "stretches Co–O antisymmetrically"}, {"frequency_cm-1": 716, "symmetry": "Ag", "relative_intensity": null, "raman_active": true, "kinetic_energy": "O 100%", "motion": "stretches Co–O symmetrically"}]}, "ground_state": {"method": "r²SCAN+U", "program": "dft", "energy_above_hull_meV_per_atom": 0, "magnetic_order": "antiferromagnetic"}, "notes_on_the_results": {"notes": ["The Born charges, as means over directions and each element's atoms, are 1.34 for Li, 4.14 for La, 2.27 for Co and −2.52 for O. A line's dipole needn't follow from the mean Born charges, since their principal values run from 1.66 to 2.61 for Co.", "The lowest vibration at Γ, at 18 cm⁻¹, is too near zero to tell whether the crystal would distort."]}, "run_times": {"this_property": ["r²SCAN+U finite-difference Γ-point phonons with their ground state (28 atoms, 45 k-points, spin-polarised): 22 min on 16 vCPUs (Intel Xeon).", "r²SCAN+U single point with Berry-phase polarisation, 27 runs (28 atoms, 4×4×4 k-mesh, spin-polarised): 16 s to 3.3 min each on 16 vCPUs, summing to 45 min.", "HSE06 single point (28 atoms, 12 k-points, spin-polarised): 21 min on 16 vCPUs (Intel Xeon).", "HSE06 DFPT permittivity and Born charges with their ground state (28 atoms, 12 k-points, further k-points of its own for the field's response, spin-polarised): 6.2 min on 32 vCPUs (Intel Xeon).", "Together these used 27 vCPU-hours."]}}